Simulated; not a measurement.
{"formula": "V4O3F9", "space_group": "P1", "property": "orbital make-up of the electronic states", "method": {"name": "r²SCAN+U (U = 1 eV on V), with Löwdin's projections of the states", "program": "our DFT code", "known_error": "In our tests on eleven compounds of Cr to Ni, VASP's U, which acts on other orbitals than our DFT code's, gave the d states 1 to 9 points more of the valence edge, in one made the lowest empty state another band's, and moved the d states' centre up by up to 0.4 eV and the anion's p down by up to 0.6 in the five where those were compared, while another choice of orbitals often changes a share by 10 to 60% of itself."}, "notes": ["Our DFT code projects the states on free atoms' orbitals, made orthogonal by Löwdin's method, and our own script averages over energy, so counts and shares are approximate.", "A shell's centre is the mean energy of the middle 80% of its filled states, over all its element's atoms, and its marks are the means around their 10% and 90% points. Its count includes its share of the bonds, so a formally empty shell has one too.", "What a shell has below the lowest energy that is counted, as in the 2s bands of N, O and F, is left out, so its count can be short.", "Energies are from the valence-band top, and states are counted down to −12 eV. A shell may have gaps between its marks, so its centre is a mean and needn't be a level. Weight in a distant band can pull a mark far out, and the centre too.", "The U lowers the filled states of the shell that it acts on and raises the empty ones, so these figures depend on its size.", "The shares of the highest filled and the lowest empty state are means over any states that are degenerate with them. Those within 0.3 eV can differ, since a flatter band nearby can outweigh that state.", "The rest of the states lies in shells that aren't named, such as most elements' outer s, or in no orbital, as between the atoms. Most metals' empty p shells aren't projected on, so their neighbours' counts and shares take in part of that weight.", "The remaining notes are on the crystal's structure and ground state.", "In our tests on five chlorides and bromides, the gap in r²SCAN with a U was up to 1.5 eV too narrow. We have tested no fluoride, whose gap may be several eV too narrow.", "r²SCAN+U can choose the wrong magnetic order, or give one to a crystal that really has none."], "caution": "The crystal's structure or ground state is in some doubt; see the notes after the results.", "values": {"filled_shells": {"V 3d": {"electrons_per_atom": 2.9, "centre_eV": -3.48, "lower_mark_eV": -6.6, "upper_mark_eV": -0.3}, "O 2p": {"electrons_per_atom": 4.6, "centre_eV": -3.89, "lower_mark_eV": -5.8, "upper_mark_eV": -2.7}, "F 2p": {"electrons_per_atom": 5.6, "centre_eV": -4.91, "lower_mark_eV": -6.6, "upper_mark_eV": -3.3}}, "shares_within_0.3_eV_of_the_valence_band_top_percent": {"V 3d": 80, "F 2p": 15, "O 2p": 4, "the rest": 1}, "shares_within_0.3_eV_of_the_conduction_band_bottom_percent": {"V 3d": 77, "O 2p": 14, "F 2p": 7, "the rest": 2}, "shares_of_the_highest_filled_state_percent": {"V 3d": 78, "F 2p": 16, "O 2p": 5, "the rest": 1}, "shares_of_the_lowest_empty_state_percent": {"V 3d": 74, "O 2p": 21, "F 2p": 3, "the rest": 2}, "other_spins_edge_below_the_valence_band_top_eV": 2.47, "other_spins_edge_above_the_conduction_band_bottom_eV": 0.75, "top_and_bottom_have_opposite_spins": false}, "structure": {"cell": {"a": 5.107, "b": 5.287, "c": 9.003, "alpha": 73.33, "beta": 89.65, "gamma": 61.3}, "sites": [["V", "1a", 0, 0, 0], ["V", "1a", 0.226, 0.4855, 0.7505], ["V", "1a", 0.5338, 0.9786, 0.5052], ["V", "1a", 0.7694, 0.5162, 0.2477], ["O", "1a", 0.107, 0.2508, 0.8369], ["O", "1a", 0.8925, 0.7521, 0.5828], ["O", "1a", 0.8944, 0.7462, 0.165], ["F", "1a", 0.0208, 0.7642, 0.8701], ["F", "1a", 0.0831, 0.249, 0.4242], ["F", "1a", 0.3912, 0.7672, 0.6661], ["F", "1a", 0.4175, 0.7249, 0.0826], ["F", "1a", 0.4649, 0.2665, 0.6167], ["F", "1a", 0.5179, 0.7488, 0.3754], ["F", "1a", 0.5807, 0.2485, 0.3282], ["F", "1a", 0.5846, 0.276, 0.9142], ["F", "1a", 0.9801, 0.2295, 0.134]], "relaxed_in": "r²SCAN+U (U = 1 eV on V)", "starting_structure": "a calculated one from the Materials Project"}, "ground_state": {"method": "r²SCAN+U", "program": "our DFT code", "energy_above_hull_meV_per_atom": 0, "magnetic_order": "ferromagnetic", "kind_of_order_is_decided_in_this_method": false}, "notes_on_the_results": {"notes": ["The remaining notes are on the crystal's structure and ground state.", "The magnetic order is undecided, since the lowest states are too close to rank with confidence.", "The electrons with a U may settle in several states, and this is the lowest that a search found in this cell."]}, "run_times": {"this_property": ["Our DFT code, r²SCAN+U single point with density of states (16 atoms, 108 k-points, 1,183-point k-mesh for the density of states, spin-polarised): 7.2 min on 16 vCPUs (Intel Xeon)."]}}